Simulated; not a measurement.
{"formula": "Ir3Se8", "space_group": "R-3", "property": "dilute substitutional solute", "of": {"solute": "Co"}, "method": {"name": "r²SCAN supercell, relaxed in a fixed cell and corrected for its strain", "program": "dft", "known_error": "In pure non-magnetic metals, plain r²SCAN missed 22 measured heats of solution by 0.13 eV on average and up to 0.5, 32 changes of volume by 0.6 Å³ and up to 3.8, with transition metals' the worst, and 18 bindings with a vacancy by 0.07 eV and up to 0.2, and all three heats at saturation were 0.3 to 0.7 eV too high; no compound was checked."}, "notes": ["One atom of Co took the place of one of Ir or Se in a supercell of 77 atoms that repeats every 10.4 Å, and the atoms were relaxed in the fixed cell. Each of three unlike sites was calculated.", "An element's sites are numbered in the order in which the structure lists them.", "The values leave out spin–orbit coupling."], "values": {"replaces": "Ir", "heat_of_solution_from_its_element_eV": -1.31, "chemical_potential_of_the_replaced_atom_for_that_heat_from_its_element_eV": -1.3, "heat_of_solution_at_saturation_eV": -0.31, "change_of_volume_Å3_per_solute_atom": -2.5, "solute_moment_μB": 1.7}, "structure": {"cell": {"a": 8.519, "c": 10.394}, "sites": [["Ir", "9d", 0.5, 0, 0.5], ["Se", "6c", 0, 0, 0.1264], ["Se", "18f", 0.0101, 0.2571, 0.3733]], "relaxed_in": "r²SCAN", "starting_structure": "a calculated one from the Materials Project"}, "ground_state": {"method": "r²SCAN", "program": "dft", "energy_above_hull_meV_per_atom": 0, "magnetic_order": "none"}, "notes_on_the_results": {"notes": ["Its heat of solution on Ir is −1.31 eV, counted from ferromagnetic fcc Co (space group Fm-3m, lower in r²SCAN than its usual form), so dissolving it gives off heat. That is for the growth of the host that favours the solute most, with a chemical potential, counted from the element at 0 K, of −1.30 eV for Ir, in equilibrium with elemental Se. The heat would be 0.96 eV on Se1 and 1.56 eV on Se2, in the growth that favours each. So those differences needn't be site preferences. The Co prefers the site of Ir to that of Se1 by 2.35 eV where the host is grown poorest in Ir, and the site of Ir to that of Se1 by 2.08 eV where it is poorest in Se. At saturation the heat on Ir is −0.31 eV, with chemical potentials, counted from the elements at 0 K, of −1.01 eV for Co and −1.30 eV for Ir, in equilibrium with elemental Se and solid CoSe₂ from the Materials Project. With little or no cost even then, it may dissolve far beyond the dilute limit, or form a compound that isn't listed. r²SCAN puts the magnetic metal Co too low in energy beside many of its compounds, so a heat that is counted from it may be some tenths of an eV too high, above all where the solute loses its moment.", "With the Co on Ir, relaxing moves the nearest atoms: 6 Se by 0.01 Å inwards. The Co stays on the site, and as nearest neighbours has 6 Se at 2.48 Å. By the cell's stress and the host's bulk modulus, each atom of Co would shrink the crystal by 2.5 Å³, or 13% of a mean atom's volume. The Co has a moment of 1.69 μB. A real solute's may fluctuate or be screened, which this calculation can't show, and its size and heat depend on it. The cell has a net moment of 2.32 μB, along the solute's.", "On Se1 the Co would change the volume by −3.1 Å³, has a moment of 2.22 μB, and has 1 Se at 2.39 Å and 3 Ir at 2.55 Å. On Se2 it would change the volume by −3.6 Å³, has a moment of 2.05 μB, and has 2 Se at 2.37 to 2.76 Å and 2 Ir at 2.53 to 2.59 Å.", "No site between the atoms was calculated. Each cell was relaxed again after the Co had been pushed 0.3 Å off its place, so that no symmetry could hold it. That gained no more than 0.02 eV. A lower form may still have been missed. Zero-point motion and the entropy of vibrations are left out."]}, "run_times": {"this_property": ["Choice of a supercell: 2 s on 16 vCPUs (Intel Xeon).", "r²SCAN single point, 9 runs: from 10 s (11 atoms, 784 k-points) to 21 min (77 atoms, 112 k-points, spin-polarised) on 16 vCPUs, summing to 56 min.", "r²SCAN relaxation in a fixed cell, 12 runs (77 atoms, 3×3×3 k-mesh): from 2.1 min (7 steps) to 24 min (spin-polarised, 7 steps) on 16 vCPUs, summing to 1.7 h.", "Together these used 42 vCPU-hours.", "Its runs, timed or not, include those on the perfect crystal, but not any shared ones behind its elements' energies and its competing phases."]}}